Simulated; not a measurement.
{"formula": "BaCr5S8", "space_group": "C2/m", "property": "phonon spectrum", "method": {"name": "harmonic phonons by finite displacements in r²SCAN", "program": "Our DFT code for the forces and phonopy 4.13 for the interpolation, with our own scripts for the force constants and sums", "known_error": "In our tests of r²SCAN, 11 of 136 crystals with a measured structure had an imaginary mode, and in 7 crystals whose lowest mode was at 20i to 73i cm⁻¹, VASP's lay within 9 cm⁻¹ of it."}, "notes": ["The force constants are from frozen waves at 6 distinct wavevectors, on a superlattice that is at least 7 Å across. The softest waves were calculated again with more k-points.", "The electrons are smeared by 0.15 eV, which weakens any anomaly that comes from the Fermi surface.", "The zone's boundary is listed only where a wave doubles the cell.", "The k-points can move a metal's low modes far: in our tests a denser mesh raised one by half in one metal, and made a large imaginary one real in another.", "The dispersion's lines are in the reciprocal axes of the conventional cell, and run from Γ up to the wave that doubles the primitive cell. A point with * is interpolated, which is least sure for the lowest branches, and can make a real mode imaginary. On a superlattice under 10 Å across, a low mode with * can be off by half or more, as one was in our test of HfVGe.", "A negative frequency is an imaginary one.", "Wavevectors q are in the reciprocal axes of the conventional cell.", "The remaining notes are on the crystal's structure and ground state.", "Without a U, r²SCAN can turn an insulating sulfide or selenide with moments into a metal, as r²SCAN did GaV₄S₈ in our tests, though most such metals had no gap in HSE06 either.", "r²SCAN can give a metal moments that are too large, or that the real one lacks, and can choose the wrong order.", "r²SCAN's large moments on Cr made several metals' volumes over 5% too large in our tests.", "r²SCAN puts the magnetic metals Cr, Fe and Co too low in energy beside many of their compounds, so this crystal's energy above the hull may be too high."], "caution": "Some of these results are doubtful; see the notes after them.", "values": {"has_imaginary_modes": true, "most_imaginary_frequency_cm-1": -23, "most_imaginary_at": "q = (1/2, 1/2, 0)", "highest_frequency_cm-1": 377, "optical_frequencies_at_gamma_cm-1": [45, 64, 77, 92, 99, 115, 118, 127, 129, 153, 154, 179, 179, 190, 210, 215, 218, 239, 239, 255, 260, 263, 269, 276, 279, 287, 289, 290, 296, 300, 300, 324, 325, 339, 340, 342, 346, 371, 375], "frequencies_at_zone_boundary_cm-1": {"q = (1/2, 1/2, 0)": [-23, 46, 126, 131, 131, 134, 140, 142, 155, 164, 168, 175, 177, 186, 190, 199, 206, 212, 215, 226, 230, 239, 244, 253, 267, 269, 270, 276, 277, 281, 281, 292, 298, 303, 316, 320, 321, 325, 329, 343, 344, 353], "q = (1/2, 1/2, 1/2)": [-23, 47, 120, 128, 133, 135, 142, 145, 158, 163, 166, 175, 176, 184, 190, 202, 207, 211, 213, 236, 238, 242, 244, 250, 262, 265, 267, 271, 276, 280, 289, 295, 302, 303, 310, 311, 318, 332, 335, 342, 343, 352], "q = (0, 0, 1/2)": [39, 45, 50, 56, 65, 78, 97, 100, 110, 115, 120, 131, 134, 158, 159, 179, 191, 209, 215, 231, 231, 244, 259, 260, 265, 270, 276, 286, 286, 288, 292, 292, 295, 308, 315, 322, 338, 339, 344, 348, 372, 374], "q = (1, 0, 0)": [40, 48, 59, 61, 66, 83, 101, 103, 107, 113, 116, 128, 137, 147, 171, 179, 189, 211, 216, 218, 228, 244, 263, 265, 269, 274, 279, 279, 280, 286, 290, 295, 302, 305, 319, 331, 332, 339, 339, 355, 366, 377], "q = (1, 0, 1/2)": [41, 50, 52, 58, 60, 92, 93, 93, 103, 117, 120, 123, 133, 170, 177, 188, 189, 194, 209, 232, 233, 238, 258, 261, 270, 271, 272, 279, 285, 288, 289, 293, 303, 306, 311, 328, 335, 339, 348, 353, 366, 372]}, "dispersion_cm-1": {"(ζ, 0, 0)": {"ζ = 0": [0, 0, 0, 45, 64, 77, 92, 99, 115, 118, 127, 129, 153, 154, 179, 179, 190, 210, 215, 218, 239, 239, 255, 260, 263, 269, 277, 279, 287, 289, 290, 296, 300, 300, 324, 325, 339, 340, 342, 346, 371, 375], "ζ = 1/2*": [30, 31, 42, 58, 64, 79, 90, 96, 110, 115, 127, 134, 145, 151, 174, 180, 187, 211, 216, 218, 234, 242, 261, 263, 266, 269, 278, 279, 287, 288, 290, 295, 298, 304, 320, 329, 334, 339, 341, 356, 364, 377], "ζ = 1": [40, 48, 59, 61, 66, 83, 101, 103, 107, 113, 116, 128, 137, 147, 171, 179, 189, 211, 216, 218, 228, 244, 263, 265, 269, 274, 279, 279, 280, 286, 290, 295, 302, 305, 319, 331, 332, 339, 339, 355, 366, 377]}, "(0, ζ, 0)": {"ζ = 0": [0, 0, 0, 45, 64, 77, 92, 99, 115, 118, 127, 129, 153, 154, 179, 179, 190, 210, 215, 218, 239, 239, 255, 260, 263, 269, 277, 279, 287, 289, 290, 296, 300, 300, 324, 325, 339, 340, 342, 346, 371, 375], "ζ = 1/2*": [-23, 46, 126, 131, 133, 134, 140, 141, 157, 158, 170, 176, 179, 185, 190, 198, 206, 212, 215, 226, 229, 239, 244, 252, 268, 268, 271, 276, 277, 281, 281, 292, 299, 301, 318, 320, 321, 323, 331, 340, 347, 353], "ζ = 1": [40, 48, 59, 61, 66, 83, 101, 103, 107, 113, 116, 128, 137, 147, 171, 179, 189, 211, 216, 218, 228, 244, 263, 265, 269, 274, 279, 279, 280, 286, 290, 295, 302, 305, 319, 331, 332, 339, 339, 355, 366, 377]}, "(0, 0, ζ)": {"ζ = 0": [0, 0, 0, 45, 64, 77, 92, 99, 115, 118, 127, 129, 153, 154, 179, 179, 190, 210, 215, 218, 239, 239, 255, 260, 263, 269, 277, 279, 287, 289, 290, 296, 300, 300, 324, 325, 339, 340, 342, 346, 371, 375], "ζ = 1/4*": [26, 28, 45, 54, 62, 75, 86, 100, 115, 119, 122, 130, 142, 159, 169, 180, 191, 210, 212, 226, 234, 243, 257, 260, 264, 270, 277, 279, 287, 288, 291, 292, 298, 305, 319, 327, 335, 339, 345, 347, 369, 376], "ζ = 1/2": [39, 45, 50, 56, 65, 78, 97, 100, 110, 115, 120, 131, 134, 158, 159, 179, 191, 209, 215, 231, 231, 244, 259, 260, 265, 270, 276, 286, 286, 288, 292, 292, 295, 308, 315, 322, 338, 339, 344, 348, 372, 374]}}, "density_of_states": {"bin_width_cm-1": 20, "percent_of_modes": [0, 1, 3, 3, 3, 5, 7, 6, 6, 6, 5, 5, 5, 12, 11, 6, 8, 5, 2], "percent_imaginary": 0.7}, "mean_frequency_cm-1": null, "zero_point_energy_meV_per_atom": null, "vibrational_entropy_J_per_K_mol_atoms": null, "isochoric_heat_capacity_J_per_K_mol_atoms": null}, "structure": {"cell": {"a": 17.494, "b": 3.574, "c": 8.576, "beta": 105.42}, "sites": [["Ba", "2a", 0, 0, 0], ["Cr", "2d", 0, 0.5, 0.5], ["Cr", "4i", 0.1568, 0, 0.4711], ["Cr", "4i", 0.2056, 0, 0.8384], ["S", "4i", 0.0739, 0, 0.653], ["S", "4i", 0.2642, 0, 0.3445], ["S", "4i", 0.3359, 0, 0.0136], ["S", "4i", 0.4182, 0, 0.6856]], "relaxed_in": "r²SCAN", "starting_structure": "a calculated one from the Alexandria database"}, "ground_state": {"method": "r²SCAN", "program": "our DFT code", "energy_above_hull_meV_per_atom": 23, "magnetic_order": "antiferromagnetic", "kind_of_order_is_decided_in_this_method": false}, "notes_on_the_results": {"notes": ["There are imaginary modes at 2 of the 6 wavevectors that were calculated. The lowest calculated mode is 23i cm⁻¹ at q = (1/2, 1/2, 0). It has 100% of its kinetic energy on Ba, and moves the atoms mostly along a. Ba moves furthest. So in r²SCAN the crystal would distort at 0 K, but that functional can invent such a mode in a magnetic metal. In our test it gave a stable ferromagnet (hcp Co) a mode of about 250i cm⁻¹ in two codes, where PBEsol has a real one at 266 cm⁻¹.", "The sums over the modes don't count as values, since they need every mode to be real. With every imaginary mode, which is 0.7% of all, taken as a real one of the same size, the sums over the zone give a mean frequency of 223 cm⁻¹, a zero-point energy of 41.4 meV per atom, and at 298 K an entropy of 27.6 and a heat capacity of 22.4 J/(K·mol of atoms).", "The forces are those of its calculated antiferromagnetic order at 0 K.", "The remaining notes are on the crystal's structure and ground state.", "The magnetic order is undecided, since the lowest states are too close to rank with confidence.", "The ground state's Fermi level lies about 0.1 eV above a gap of about 0.9 eV, with 2 electrons between them for every 28 atoms."]}, "run_times": {"this_property": ["Our DFT code, r²SCAN single point, 168 runs (spin-polarised): from 81 s (28 atoms, 96 k-points) to 14 min (56 atoms, 144 k-points) on 16 vCPUs (AMD EPYC), summing to 14 h.", "phonopy, phonon spectrum and thermal properties from given force constants (14 atoms): 2 s on 4 vCPUs (AMD EPYC).", "phonopy, phonon density of states from given force constants (14 atoms): 2 s on 4 vCPUs (AMD EPYC).", "phonopy, phonon dispersion from given force constants (14 atoms): 2 s on 4 vCPUs (AMD EPYC).", "Together these used 217 vCPU-hours."]}}